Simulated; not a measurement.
{"formula": "CrCo5", "space_group": "Amm2", "property": "relaxed structure and formation energy", "method": {"name": "r²SCAN", "program": "dft", "known_error": "On magnetic metals in our tests, it missed measured formation enthalpies by 0.08 eV per atom and volumes by 2% on average. Its competing phases and elements may have used any of our builds. Put on one zero, their energies agreed within 0.13 meV per atom in nine of ten, but about one magnetic run in fifty ended in another state."}, "notes": ["A learned potential took the relaxation's first steps, and DFT finished it. No distortion of lower symmetry was looked for, except any that an order of spins or orbitals brings, so the crystal may be unstable against one.", "The hull is built from a list of measured and predicted phases of these elements, in the same method. Most of those were relaxed by a learned potential and then loosely by DFT, which in a few left the potential's cell as it was.", "In our tests the cohesive energies of 22 transition metals missed by 0.4 eV per atom on average, and a compound carries its elements' errors in proportion.", "The states at the Fermi level are averaged over about 0.1 eV.", "A label such as Co1 counts that element's sites, in the structure's order.", "Our list of phases has no other structure of this formula, so none was compared.", "r²SCAN puts the magnetic metals Cr, Fe and Co too low in energy beside many of their compounds, so one that has been made can seem unstable, most of all where that element is among its competing phases. In our tests, the formation energies of CoSb, Co₂P, Zr₂Co, HfCo₂, FeGe, FeSi and Cr₃Si lay about 0.1 to 0.2 eV per atom above measured ones, but those of Pt's alloys with Cr or Fe (CrPt₃, FePt, FePt₃ and Fe₃Pt) lay about as far below.", "r²SCAN can give a metal moments that are too large, or that the real one lacks, and can choose the wrong order."], "structure": {"cell": {"a": 3.999, "b": 2.505, "c": 13.004}, "sites": [["Cr", "2a", 0, 0, 0], ["Co", "2a", 0, 0, 0.3311], ["Co", "2a", 0, 0, 0.6688], ["Co", "2b", 0.5, 0, 0.112], ["Co", "2b", 0.5, 0, 0.4409], ["Co", "2b", 0.5, 0, 0.7777]], "relaxed_in": "r²SCAN", "before_relaxation": {"source": "a calculated one from the Alexandria database", "space_group": "Amm2", "cell": {"a": 3.992, "b": 2.502, "c": 12.983}, "sites": [["Cr", "2a", 0, 0, 0], ["Co", "2a", 0, 0, 0.3315], ["Co", "2a", 0, 0, 0.6662], ["Co", "2b", 0.5, 0, 0.11], ["Co", "2b", 0.5, 0, 0.4425], ["Co", "2b", 0.5, 0, 0.7768]]}}, "values": {"formation_energy_eV_per_atom": 0.166, "energy_above_hull_meV_per_atom": 166, "cohesive_energy_eV_per_atom": 4.35, "band_gap_eV": 0.0, "states_at_fermi_level_per_eV_per_atom": 0.86, "unenhanced_sommerfeld_coefficient_mJ_per_K2_per_mol_of_atoms": 2.03, "density_g_per_cm3": 8.84, "volume_Å3_per_atom": 10.86, "magnetic_order": "ferrimagnetic", "kind_of_order_is_decided_in_this_method": true, "net_moment_μB_per_formula_unit": 5.71, "dimensions_of_bonding": 3, "is_polar": true, "nearest_neighbours_Å": {"Co–Co": 2.45, "Cr–Co": 2.47}, "neighbours": {"Cr": "10 Co (2 at 2.47, 4 at 2.48 and 4 at 2.53 Å) and 2 Cr at 2.51 Å [anticuboctahedron]", "Co1": "10 Co (2 at 2.45, 6 at 2.46 and 2 at 2.51 Å) and 2 Cr at 2.53 Å [anticuboctahedron]", "Co2": "10 Co (4 at 2.45, 4 at 2.47 and 2 at 2.51 Å) and 2 Cr at 2.53 Å [anticuboctahedron]", "Co3": "10 Co at 2.47 to 2.55 Å and 2 Cr at 2.47 Å [anticuboctahedron]", "Co4": "8 Co at 2.46 to 2.55 Å and 4 Cr at 2.48 Å [anticuboctahedron]", "Co5": "12 Co at 2.45 to 2.51 Å [anticuboctahedron]"}, "lowest_mixture_of_other_formulas": [{"formula": "Co", "share_of_atoms": 0.833}, {"formula": "Cr", "share_of_atoms": 0.167}], "energy_above_that_mixture_meV_per_atom": 166}, "notes_on_the_results": {"notes": ["The formation energy is relative to antiferromagnetic bcc Cr and ferromagnetic fcc Co (lower in r²SCAN than its usual form).", "The relaxed crystal is itself among the listed phases, one from Alexandria."]}, "run_times": {"relaxation_and_ground_state": ["The learned potential PET-OMat, first guess at the structure, which DFT may not use (6 atoms): 8 s on 4 vCPUs (AMD EPYC).", "r²SCAN single point, 2 runs (6 atoms, spin-polarised): 99 s (162 k-points) and 3.0 min (480 k-points, light settings) on 4 vCPUs (AMD EPYC).", "r²SCAN relaxation (6 atoms, 630 k-points, spin-polarised, 6 steps): 55 s on 4 vCPUs (Intel Xeon 6975P-C).", "r²SCAN single point, 35 runs (light settings): from 9 s (6 atoms, 480 k-points) to 2.1 min (12 atoms, 240 k-points, spin-polarised) on 4 vCPUs (AMD EPYC), summing to 22 min.", "r²SCAN single point, 12 runs (12 atoms, spin-polarised): from 8 s to 85 s (both of those: 240 k-points, light settings) on 16 vCPUs (AMD EPYC), summing to 3.9 min.", "r²SCAN single point (6 atoms, 1,280 k-points, spin-polarised): 69 s on 4 vCPUs (AMD EPYC).", "r²SCAN relaxation, 3 runs (spin-polarised): from 19 s (6 atoms, 560 k-points, 7 steps) to 88 s (12 atoms, 640 k-points, 7 steps) on 16 vCPUs (AMD EPYC), summing to 2.4 min.", "r²SCAN single point with band energies (6 atoms, 1,280 k-points, bands at 518 k-points, spin-polarised): 19 s on 16 vCPUs (AMD EPYC).", "Together these used 3.6 vCPU-hours."]}}